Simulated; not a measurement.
{"material": "P6/mmm ThIr₅(10-10) on Pm-3m TiRu(110)", "family": "joints between two conductors", "design": {"substrate": "TiRu", "film": "ThIr5", "fit": 1}, "method": "One abrupt interface between two stoichiometric slabs in vacuum, at 0 K, with the film strained to the substrate. Indices are on the axes of each space group's standard setting. Each crystal was relaxed beforehand in r²SCAN+rVV10 in VASP. The learned potential PET-MAD ranked its faces and endings, and with D3 chose the arrangement, and but for magnetic metals and some other magnets set the film's thinning and inner displacements and each slab's far face, which DFT holds as they are. r²SCAN+rVV10 in our DFT code (PAW, 480 eV, dipole correction) relaxed up to 6 Å on each side of the interface, and the same atoms of each slab alone, for up to three pairs of endings. The values are those of the pair with the highest work of separation less the cost of its two cuts, which is the potential's less what the bare slabs gain in DFT.", "check_against_measurements": {"summary": "The works were compared with published values for 30 pairs. The 6 pairs of solid elements, whose values rest on estimated surface energies, were 0.27 J/m² off (root mean square), but the 24 of a metal on a carbide, nitride or boride, mostly measured as liquid drops and then raised by 28% (the median by which the solid metals' calculated surface energies exceed their liquids' measured surface tensions), were 1.3 J/m² too high on average, and their differences hardly beat predicting none (1.15 against 1.26 J/m²). The work functions of 41 faces, nearly all of elements, were 0.31 eV off, and 0.11 eV too low on average. Works between other compounds, and the distance, are unchecked. About a fifth of the library was added after this comparison: most of its magnets, ordered alloys and semimetals, every crystal of over 24 atoms, and those with Pr, Nd or a noble gas.", "properties": {"work of separation": {"bar": "missed, with an error in a change of 1.18 J/m², against a bar of 0.45 and 1.44 for predicting no change", "least_change_taken_as_resolved": "1.45 J/m²"}, "contact potential": {"bar": "missed, with an error in a change of 0.41 eV, against a bar of 0.30 and 0.82 for predicting no change", "least_change_taken_as_resolved": "0.45 eV"}}}, "warnings": ["Nothing tests how far the two crystals would react in time, or whether this interface could be grown. Other faces, endings or oxygen contents can give very different values."], "substrate": {"formula": "TiRu", "space_group": "Pm-3m", "lattice_lengths_A": [3.064, 3.064, 3.064], "face": "(110)", "cells_in_the_ending": 1, "outer_planes_before_relaxing": "TiRu, TiRu at 2.2 Å", "on_the_relaxed_bare_face": "each element's outermost atom lies at a depth of 0.0 Å for Ti and 0.2 Å for Ru", "bare_work_function_eV": 4.61}, "film": {"formula": "ThIr5", "space_group": "P6/mmm", "lattice_lengths_A": [5.281, 5.281, 4.333], "face": "(10-10)", "cells_in_the_ending": 1, "outer_planes_before_relaxing": "Ir, Ir₂ at 0.8 Å, Ir at 1.5 Å", "on_the_relaxed_bare_face": "each element's outermost atom lies at a depth of 0.0 Å for Ir and 2.8 Å for Th", "note": "The lattice lengths are the unstrained crystal's, and the bare levels the strained film's.", "bare_work_function_eV": 5.61}, "fit": "3 cells of ThIr₅(10-10) on 5 of TiRu(110), with [0001] along [1-10], in 66.4 Å² and 114 atoms; the film is strained by +0.0% and −3.3% in the plane and +2.0% along its normal", "values": {"work_of_separation_J_per_m2": 4.52, "shortest_distance_across_A": 2.36, "contact_potential_eV": 1.0}, "standard_errors": {}, "definitions": {"work_of_separation_J_per_m2": "The energy to part the interface into two relaxed slabs, with the film still strained.", "shortest_distance_across_A": "The shortest distance between an atom of the substrate and one of the film.", "contact_potential_eV": "The film's work function less the substrate's, on the bare faces that join."}, "search": ["the learned potential PET-MAD, with D3's dispersion, relaxed 32 placings of 2 pairs of endings, and has a work of separation of 5.26 J/m² for this one", "TiRu ends, before relaxing and in one cell of its face, in TiRu, TiRu at 2.2 Å", "ThIr₅ ends, before relaxing and in one cell of its face, in Ir, Ir₂ at 0.8 Å, Ir at 1.5 Å"], "other_endings": ["in the same DFT with ThIr₅ ending in ThIr, Ir at 1.5 Å, Ir₂ at 2.3 Å, which ranks 0.22 J/m² behind: contact potential −1.00 eV and work of separation 4.28 J/m², with a bare work function of 3.61 eV for ThIr₅ and Ir–Ti nearest across (its joined cell's furthest atom, of Ir, moved 0.63 Å)"], "bonding": "shortest distance across 2.36 Å (Ir–Ti, the film's atom first); contacts within 1.17 times their covalent radii and 0.7 Å of both atoms' shortest: Ir–Ti 22.6 per nm² at 2.36–3.14 Å, Ir–Ru 22.6 per nm² at 2.57–3.17 Å", "structure": {"cell_A": [[0.0, 4.333, 0.0], [-15.318, 0.0, 0.0], [0.0, 0.0, 38.4]], "symbols": "Ti Ru Ti Ru Ti Ru Ti Ru Ti Ru Ti Ru Ti Ru Ti Ru Ti Ru Ti Ru Ti Ru Ti Ru Ti Ru Ti Ru Ti Ru Ti Ru Ti Ru Ti Ru Ti Ru Ti Ru Ti Ru Ti Ru Ti Ru Ti Ru Ti Ru Ti Ru Ti Ru Ti Ru Ti Ru Ti Ru Th Ir Ir Ir Ir Ir Th Ir Ir Ir Ir Ir Th Ir Ir Ir Ir Ir Th Ir Ir Ir Ir Ir Th Ir Ir Ir Ir Ir Th Ir Ir Ir Ir Ir Th Ir Ir Ir Ir Ir Th Ir Ir Ir Ir Ir Th Ir Ir Ir Ir Ir", "substrate_atoms": 60, "positions_from_the_learned_potential_A": [[-12.25, 2.17, 6.84], [-10.71, 4.33, 7.01], [-12.25, 4.33, 8.97], [-10.72, 2.17, 9.04], [-12.26, 2.17, 11.18], [-10.72, 4.33, 11.21], [-12.25, 4.3, 13.34], [-10.72, 2.14, 13.33], [-12.25, 2.06, 15.49], [-10.71, 4.25, 15.46], [-12.25, 4.08, 17.55], [-10.72, 2.02, 17.49], [-9.19, 2.17, 6.84], [-7.65, 4.33, 7.01], [-9.19, 4.33, 8.97], [-7.66, 2.17, 9.04], [-9.19, 2.17, 11.18], [-7.66, 4.33, 11.21], [-9.19, 4.33, 13.35], [-7.66, 2.18, 13.34], [-9.18, 2.16, 15.57], [-7.66, 0.05, 15.51], [-9.21, 0.03, 18.01], [-7.63, 2.3, 17.6], [-6.12, 2.17, 6.84], [-4.59, 4.33, 7.01], [-6.12, 4.33, 8.97], [-4.59, 2.17, 9.04], [-6.13, 2.17, 11.18], [-4.59, 4.33, 11.21], [-6.14, 0.02, 13.34], [-4.6, 2.18, 13.33], [-6.14, 2.21, 15.5], [-4.59, 0.02, 15.46], [-6.07, 0.06, 17.62], [-4.56, 2.15, 17.58], [-3.06, 2.17, 6.84], [-1.52, 4.33, 7.01], [-3.06, 4.33, 8.97], [-1.53, 2.17, 9.04], [-3.07, 2.17, 11.18], [-1.53, 4.33, 11.21], [-3.06, 0.02, 13.33], [-1.53, 2.18, 13.34], [-3.07, 2.2, 15.47], [-1.53, 0.05, 15.49], [-3.09, 0.05, 17.68], [-1.6, 2.25, 17.53], [-15.31, 2.17, 6.84], [-13.78, 4.33, 7.01], [-15.31, 4.33, 8.97], [-13.78, 2.17, 9.04], [-0.0, 2.17, 11.18], [-13.78, 4.33, 11.21], [-0.0, 0.0, 13.35], [-13.79, 2.15, 13.35], [-0.01, 2.19, 15.56], [-13.81, 4.29, 15.52], [-15.32, 0.11, 17.84], [-13.83, 2.11, 17.72], [-7.05, 0.93, 31.45], [-4.87, 3.08, 31.56], [-9.61, 0.91, 30.13], [-8.16, 3.08, 29.58], [-5.6, 3.08, 29.03], [-7.06, 0.91, 28.52], [-4.49, 0.93, 26.95], [-7.23, 3.08, 26.99], [-7.07, 0.91, 25.44], [-5.64, 3.08, 24.9], [-8.2, 3.09, 24.46], [-4.5, 0.91, 23.85], [-6.98, 0.9, 22.52], [-4.52, 3.09, 22.16], [-9.67, 0.9, 20.72], [-8.27, 3.02, 20.35], [-5.8, 2.98, 19.75], [-7.19, 0.82, 19.68], [-1.94, 0.93, 31.45], [-15.09, 3.08, 31.56], [-4.51, 0.91, 30.13], [-3.06, 3.08, 29.58], [-0.49, 3.08, 29.03], [-1.96, 0.91, 28.52], [-14.71, 0.93, 26.95], [-2.12, 3.08, 26.99], [-1.96, 0.91, 25.44], [-0.54, 3.08, 24.9], [-3.09, 3.09, 24.46], [-14.75, 0.92, 23.88], [-2.0, 0.95, 22.5], [-14.91, 3.1, 22.34], [-4.5, 0.82, 20.27], [-3.17, 2.97, 19.79], [-0.49, 2.99, 19.8], [-1.83, 0.81, 19.73], [-12.15, 0.93, 31.45], [-9.98, 3.08, 31.56], [-14.72, 0.91, 30.13], [-13.27, 3.08, 29.58], [-10.7, 3.08, 29.03], [-12.17, 0.91, 28.52], [-9.6, 0.93, 26.95], [-12.34, 3.08, 26.99], [-12.17, 0.91, 25.44], [-10.75, 3.08, 24.9], [-13.3, 3.09, 24.46], [-9.6, 0.91, 23.87], [-12.19, 0.95, 22.53], [-9.84, 3.08, 22.38], [-14.64, 0.88, 20.58], [-13.28, 3.1, 20.3], [-10.78, 3.12, 19.81], [-12.13, 0.97, 19.57]], "relaxed_positions_A": [[-12.25, 2.17, 6.84], [-10.71, 4.33, 7.01], [-12.25, 4.33, 8.97], [-10.72, 2.17, 9.04], [-12.26, 2.17, 11.18], [-10.72, 4.33, 11.21], [-12.25, 4.3, 13.35], [-10.72, 2.14, 13.33], [-12.25, 2.08, 15.5], [-10.71, 4.27, 15.47], [-12.26, 4.1, 17.58], [-10.74, 2.02, 17.5], [-9.19, 2.17, 6.84], [-7.65, 4.33, 7.01], [-9.19, 4.33, 8.97], [-7.66, 2.17, 9.04], [-9.19, 2.17, 11.18], [-7.66, 4.33, 11.21], [-9.19, 4.33, 13.37], [-7.66, 2.18, 13.34], [-9.17, 2.16, 15.57], [-7.66, 0.04, 15.51], [-9.23, -0.01, 17.99], [-7.65, 2.3, 17.64], [-6.12, 2.17, 6.84], [-4.59, 4.33, 7.01], [-6.12, 4.33, 8.97], [-4.59, 2.17, 9.04], [-6.13, 2.17, 11.18], [-4.59, 4.33, 11.21], [-6.14, 0.02, 13.35], [-4.6, 2.18, 13.33], [-6.14, 2.2, 15.52], [-4.59, 0.03, 15.47], [-6.07, 0.06, 17.64], [-4.56, 2.16, 17.6], [-3.06, 2.17, 6.84], [-1.52, 4.33, 7.01], [-3.06, 4.33, 8.97], [-1.53, 2.17, 9.04], [-3.07, 2.17, 11.18], [-1.53, 4.33, 11.21], [-3.06, 0.01, 13.34], [-1.53, 2.18, 13.34], [-3.06, 2.2, 15.49], [-1.53, 0.03, 15.5], [-3.09, 0.05, 17.7], [-1.57, 2.25, 17.57], [-15.31, 2.17, 6.84], [-13.78, 4.33, 7.01], [-15.31, 4.33, 8.97], [-13.78, 2.17, 9.04], [-0.0, 2.17, 11.18], [-13.78, 4.33, 11.21], [0.0, 0.0, 13.36], [-13.79, 2.15, 13.35], [-0.01, 2.18, 15.56], [-13.81, 4.31, 15.53], [-15.33, 0.08, 17.82], [-13.84, 2.1, 17.78], [-7.09, 0.93, 31.52], [-4.92, 3.08, 31.63], [-9.65, 0.92, 30.21], [-8.21, 3.08, 29.65], [-5.64, 3.09, 29.11], [-7.11, 0.92, 28.6], [-4.54, 0.93, 27.03], [-7.27, 3.09, 27.07], [-7.11, 0.92, 25.51], [-5.68, 3.09, 24.97], [-8.24, 3.09, 24.53], [-4.51, 0.92, 23.93], [-6.94, 0.98, 22.56], [-4.5, 3.1, 22.19], [-9.66, 0.89, 20.9], [-8.26, 3.0, 20.42], [-5.79, 2.97, 19.79], [-7.23, 0.78, 19.68], [-1.99, 0.93, 31.52], [-15.13, 3.08, 31.63], [-4.55, 0.92, 30.21], [-3.1, 3.08, 29.65], [-0.53, 3.09, 29.11], [-2.0, 0.92, 28.6], [-14.75, 0.93, 27.03], [-2.17, 3.09, 27.07], [-2.0, 0.92, 25.51], [-0.58, 3.09, 24.97], [-3.13, 3.09, 24.53], [-14.77, 0.92, 23.92], [-2.02, 1.01, 22.54], [-14.86, 3.1, 22.37], [-4.51, 0.79, 20.26], [-3.17, 2.95, 19.83], [-0.48, 2.99, 19.83], [-1.84, 0.8, 19.8], [-12.2, 0.93, 31.52], [-10.02, 3.08, 31.63], [-14.76, 0.92, 30.21], [-13.31, 3.08, 29.65], [-10.75, 3.09, 29.11], [-12.21, 0.92, 28.6], [-9.64, 0.93, 27.03], [-12.38, 3.09, 27.07], [-12.21, 0.92, 25.51], [-10.79, 3.09, 24.97], [-13.34, 3.09, 24.53], [-9.58, 0.92, 23.92], [-12.22, 0.98, 22.57], [-9.87, 3.08, 22.45], [-14.6, 0.89, 20.6], [-13.24, 3.12, 20.33], [-10.72, 3.12, 19.83], [-12.1, 0.98, 19.6]], "largest_force_eV_per_A": 0.067}, "run_times": ["structure search with the learned potential PET-MAD and D3 (114 atoms): 160 s on 16 vCPUs (AMD EPYC).", "r²SCAN+rVV10 relaxation of a slab in our DFT code, 5 runs (54 to 114 atoms): 59 to 1,758 s each on 16 vCPUs (Intel Xeon).", "r²SCAN+rVV10 single point of a slab in our DFT code, 5 runs (54 to 114 atoms): 33 to 520 s each on 16 vCPUs (Intel Xeon)."]}